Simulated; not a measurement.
{"formula": "TiNbC", "space_group": "P3m1", "property": "magnetic moments under pressure", "method": {"name": "r²SCAN, from cells of slightly less and more volume with the shape and atoms relaxed, at 0 K", "program": "dft", "known_error": "In our tests of r²SCAN on three strongly magnetic metals, the net moment's fall with pressure was within 12% of the measured one in two of them, but three times too small in YFe₂, and in 29 crystals whose d ln m/d ln V was 1 or more, another meta-GGA found no magnetic order in half, and typically differed by a factor of two in the rest."}, "caution": "Some of these results are doubtful; see the notes after them.", "values": {"log_moment_slope_with_log_volume": 1.36, "hydrostatic_bulk_modulus_GPa": 185}, "structure": {"cell": {"a": 3.086, "c": 4.945}, "sites": [["Ti", "1a", 0, 0, 0], ["Nb", "1b", "1/3", "2/3", 0.4928], ["C", "1c", "2/3", "1/3", 0.2359]], "relaxed_in": "r²SCAN", "starting_structure": "a calculated one from the Alexandria database"}, "ground_state": {"method": "r²SCAN", "program": "dft", "energy_above_hull_meV_per_atom": 69, "magnetic_order": "ferromagnetic", "kind_of_order_is_decided_in_this_method": false}, "notes_on_the_results": {"notes": ["With 2% less and more volume (steps of 0.02 in ln V), and the shape and atoms relaxed, in the same magnetic order, the pressure changes by +3.87 and −3.54 GPa, which is a bulk modulus of 185 GPa. Each 1% of volume changes a by 0.31% and c by 0.38%.", "The integral of the spin density's size, which is 0.23 μB per atom, changes by −2.89% when squeezed and by +2.55% when stretched, so d ln m/d ln V is 1.36. The net moment changes by −0.019 and +0.016 μB per formula unit.", "Its elastic constants didn't settle whether the structure is mechanically stable, and these results are for it with its symmetry kept.", "The remaining notes are on the crystal's structure and ground state.", "The magnetic order is undecided, since a rougher run with opposed spins, which are slight within the atomic spheres, ended near or below parallel spins and wasn't followed up. DFT often gives a metal weak moments that the real one lacks, so this one's may not be real."]}, "run_times": {"this_property": ["r²SCAN relaxation in a fixed cell, 5 runs (3 atoms, 6,561 k-points, spin-polarised): from 18 s (1 step) to 44 s (4 steps) on 16 vCPUs (AMD EPYC), summing to 2.3 min."]}}